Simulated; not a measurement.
{"material": "amorphous Ta₂O₅", "defect": "Re in place of Ta", "method": "These results are calculated by density functional theory, in the hybrid HSE06 unless a key names another functional. The film is modelled by 6 periodic cells, with no surface, which were chosen from 8 for a low energy and a wide gap. First the learned potential PET-MAD-S 1.6 quenched them from the melt at about 70 K/ps, with springs to keep hot anions from pairing. r²SCAN then aged each by keeping whichever of over 100 local disturbances lowered it, and r²SCAN+rVV10 relaxed it to zero stress. Plain r²SCAN then relaxed its atoms once more. Each site is a random Ta atom of a cell. The film only relaxes about the defect, and isn't melted or annealed with it, so an impurity that was there during growth may be bonded otherwise. Our plane-wave PAW DFT code relaxed each charge at fixed volume and spin, first in r²SCAN (500 eV) from distorted starts and from the neighbouring charges' structures, and then in HSE06 (450 eV) from the best of those, at Γ. Spin–orbit coupling and zero-point motion are left out. Charged cells have Kumagai and Oba's correction, and vertical levels that of Gake et al., both in our own code, with the film's dielectric constants from perturbation theory in r²SCAN, at Γ in one to three of its cells.", "known_error": "In our tests, mostly on vacancies, H and main-group guests in oxides and nitrides, a site's thermodynamic level in HSE06 moved by 0.05 eV in VASP at the same structures (root mean square), by 0.2 in a cell four times as large, and by 0.2 with 60% more starts, which moved a mean of six sites by 0.1. Most hardly moved, and a few by 1 eV or more. Those starts moved HSE06's vertical levels by 0.4 eV, and formation energies in both HSE06 and r²SCAN by 0.2, apart from two sites in Si₃N₄. Where we compared them, HSE06's gaps of such cells lay from about 1.5 eV under measured ones (SiO₂ and AlN) to about 1 over (Nb₂O₅), so whether a level near an edge is in a real film's gap isn't settled.", "check_against_measurements": "In HSE06, eleven vertical levels in amorphous oxides were 0.9 eV from measured absorption, photoemission and detrapping energies (root mean square), which misses our bar of 0.6, though an absorption also has the attraction that these leave out. The error in a change was 1.2 eV, against 2.1 for predicting none. HSE06's thermodynamic levels in two silicate glasses failed against redox potentials in melts: under 80% of pairs were in order, and changes were worse than predicting none. A melt compensates each charge and these cells don't, and the errors follow the defect's charge, by about 1 eV for each unit.", "definitions": "A level is the Fermi level at which two relaxed charges are equal in energy, whatever barrier lies between them. A vertical level keeps the atoms of its first charge, and has no attraction between electron and hole. Each method's edges are its own highest filled and lowest empty levels of the same cell with nothing added. They can be tail states, and they and the film's own traps can lie on the miscoordinated atoms that a fast quench leaves. U is the level at which a charge gains an electron less that at which it loses one. It is given only at sites where every carrier is on or beside the defect, and the spin on the Re changes in both steps with no bond between anions made or broken, so its mean needn't be the difference of the mean levels. A carrier counts as spread if under about half of it lies in a sphere of 15 atoms' volume. So small a cell can't hold a shallow, hydrogen-like state. A state with no unpaired electron is spin-restricted. Each method has its own state of each charge, which is the lowest that it found, except that one with a spread carrier has to be 0.7 eV lower to count, and one with a carrier trapped elsewhere 0.5 eV. Charges that weren't tried can be lower, as the film itself can trap further carriers. A bond is any contact within 0.45 Å of the covalent radii's sum that no third atom bridges at over 80°. Formation energies have the Fermi level at the method's own valence edge, and exchange atoms with hcp Re and bcc Ta. They leave out what the glass itself gained, where undoing the defect shows a gain. If the Re held all the change, its formal valence would be the charge plus 5. An atom's spin or share is that in its Voronoi cell.", "charges_tried": ["+2", "+1", "0", "−1", "−2"], "site": "1 of 6", "place_angstrom": [8.56, 0.57, 0.56], "bonds_of_the_Ta_that_was_there_in_r2scan": "O at 1.81, O at 1.86, O at 1.90, O at 2.00, O at 2.15 Å", "the_host_cells_atoms_by_number_of_bonds_in_r2scan": {"O": {"2": 53, "3": 22}, "Ta": {"5": 9, "6": 20, "7": 1}}, "structure_before_relaxing_made_from_the_r2scan_host": {"lattice_angstrom": [[11.413, -0.349, -0.217], [-0.349, 11.32, 0.13], [-0.217, 0.13, 11.125]], "positions_angstrom": {"O1": [8.39, 8.03, 9.64], "O2": [5.21, 3.06, 1.51], "O3": [7.69, 10.3, 8.72], "O4": [4.25, 1.83, 8.13], "O5": [6.27, 1.08, 4.28], "O6": [5.85, 6.81, 9.1], "O7": [4.13, 5.44, 6.31], "O8": [10.69, 1.02, 4.06], "O9": [8.63, 0.53, 6.04], "O10": [5.92, 9.08, 10.5], "O11": [3.2, 9.25, 10.87], "O12": [-0.06, 3.34, 7.17], "O13": [9.57, 10.36, 0.02], "O14": [6.86, 10.73, 1.04], "O15": [0.57, 10.47, 2.25], "O16": [1.5, 1.7, 1.94], "O17": [8.65, 8.27, 1.44], "O18": [6.28, 3.87, 9.94], "O19": [6.14, 5.51, 0.68], "O20": [3.11, 7.39, 8.04], "O21": [9.28, 5.94, 2.8], "O22": [1.87, -0.03, 10.65], "O23": [9.98, 3.54, 9.46], "O24": [7.25, 4.32, 3.04], "O25": [9.88, 3.52, 2.8], "O26": [8.43, 2.85, 4.96], "O27": [3.79, 1.83, 3.54], "O28": [4.26, 0.06, 5.82], "O29": [0.79, 9.4, 8.11], "O30": [2.76, 4.32, 2.14], "O31": [4.85, 0.27, 10.2], "O32": [7.99, 2.65, 7.74], "O33": [5.07, 8.6, 1.82], "O34": [8.62, 4.3, 0.26], "O35": [10.56, 4.83, 5.13], "O36": [10.38, 7.06, 7.51], "O37": [-0.1, 9.56, 10.89], "O38": [4.64, -0.11, 1.82], "O39": [7.36, 7.9, 7.12], "O40": [9.51, 7.58, 5.26], "O41": [2.03, 5.76, 4.74], "O42": [10.84, 8.05, 3.03], "O43": [1.51, 5.67, 7.2], "O44": [3.31, 2.27, -0.01], "O45": [3.38, 6.04, 10.67], "O46": [-0.06, 10.22, 5.11], "O47": [5.37, 9.81, 4.08], "O48": [7.79, 2.05, 1.37], "O49": [1.08, 4.5, 9.56], "O50": [0.58, 5.94, 2.25], "O51": [5.66, 3.14, 6.14], "O52": [4.26, 6.37, 3.05], "O53": [8.23, 5.36, 8.29], "O54": [10.3, 0.76, 1.53], "O55": [6.51, 0.71, 7.27], "O56": [1.75, 1.97, 8.68], "O57": [1.31, 8.18, 5.63], "O58": [0.87, 3.44, 4.14], "O59": [4.16, 7.89, 5.22], "O60": [0.0, 1.75, 10.65], "O61": [-0.08, 3.71, 1.16], "O62": [7.08, 7.5, 3.71], "O63": [2.76, 10.75, 8.67], "O64": [1.24, 7.51, 9.92], "O65": [10.34, 6.47, 0.13], "O66": [8.16, 1.45, 9.95], "O67": [2.15, 7.98, 2.87], "O68": [8.76, 9.84, 3.85], "O69": [7.89, 5.47, 5.55], "O70": [9.85, 9.88, 6.76], "O71": [5.2, 9.53, 7.87], "O72": [10.32, 0.97, 8.2], "O73": [2.59, 10.44, 4.03], "O74": [3.85, 4.58, 8.75], "O75": [2.52, 3.27, 6.22], "Ta76": [1.1, 9.34, 3.69], "Ta77": [3.37, 2.61, 1.91], "Ta78": [4.61, 0.02, 3.74], "Ta79": [1.64, 9.44, 9.86], "Ta80": [-0.04, 2.52, 2.77], "Ta81": [3.16, 1.22, 9.7], "Ta82": [8.88, 4.51, 4.22], "Ta83": [5.29, 7.96, 3.55], "Ta84": [5.01, 10.03, 0.52], "Ta85": [5.13, 5.49, 10.12], "Ta86": [-0.27, 8.85, 6.7], "Ta87": [9.63, 10.88, 5.09], "Ta88": [9.72, 8.22, -0.1], "Ta89": [4.08, 3.7, 7.03], "Ta90": [6.92, 3.82, 1.33], "Ta91": [2.92, 6.97, 6.23], "Ta92": [0.11, 2.85, 9.08], "Ta93": [0.8, 4.33, 5.88], "Ta94": [10.36, 4.92, 1.32], "Ta95": [4.39, 11.24, 7.65], "Ta96": [8.16, 3.8, 9.28], "Ta97": [2.38, 6.06, 2.94], "Ta98": [8.63, 6.63, 6.84], "Ta99": [8.53, 0.69, 8.09], "Ta100": [6.61, 8.67, 8.83], "Ta101": [0.32, 0.05, 0.55], "Ta102": [9.0, 7.9, 3.32], "Ta103": [2.12, 6.02, 9.21], "Ta104": [7.01, 1.89, 5.72], "Re105": [8.56, 0.57, 0.56]}}, "gap_in_hse06_ev": 4.85, "gap_in_r2scan_ev": 3.75, "levels": [{"charges": "+2/+1", "above_valence_edge_in_hse06_ev": 2.24, "below_conduction_edge_in_hse06_ev": 2.62, "above_valence_edge_in_r2scan_ev": 1.65}, {"charges": "+1/0", "above_valence_edge_in_hse06_ev": 3.1, "below_conduction_edge_in_hse06_ev": 1.75, "above_valence_edge_in_r2scan_ev": 2.52}, {"charges": "0/−1", "above_valence_edge_in_hse06_ev": 3.78, "below_conduction_edge_in_hse06_ev": 1.07, "above_valence_edge_in_r2scan_ev": 3.08}, {"charges": "−1/−2", "above_valence_edge_in_hse06_ev": 3.83, "below_conduction_edge_in_hse06_ev": 1.02, "above_valence_edge_in_r2scan_ev": 3.18}], "vertical_levels": [{"from_charge": "+2", "to_charge": "+1", "above_valence_edge_in_hse06_ev": 3.64, "below_conduction_edge_in_hse06_ev": 1.22}, {"from_charge": "+1", "to_charge": "+2", "above_valence_edge_in_hse06_ev": 0.88, "below_conduction_edge_in_hse06_ev": 3.97}, {"from_charge": "+1", "to_charge": "0", "above_valence_edge_in_hse06_ev": 4.12, "below_conduction_edge_in_hse06_ev": 0.74}, {"from_charge": "0", "to_charge": "+1", "above_valence_edge_in_hse06_ev": 2.07, "below_conduction_edge_in_hse06_ev": 2.79}, {"from_charge": "0", "to_charge": "−1", "above_valence_edge_in_hse06_ev": 4.91, "below_conduction_edge_in_hse06_ev": -0.06, "notes_on_hse06": ["Here it lies within the conduction band."]}, {"from_charge": "−1", "to_charge": "0", "above_valence_edge_in_hse06_ev": 2.25, "below_conduction_edge_in_hse06_ev": 2.6}, {"from_charge": "−1", "to_charge": "−2", "above_valence_edge_in_hse06_ev": 5.07, "below_conduction_edge_in_hse06_ev": -0.22, "notes_on_hse06": ["Here it lies within the conduction band."]}, {"from_charge": "−2", "to_charge": "−1", "above_valence_edge_in_hse06_ev": 2.38, "below_conduction_edge_in_hse06_ev": 2.47}], "u_by_charge_in_hse06_ev": {"+1": 0.87, "0": 0.68, "−1": 0.05}, "states_in_hse06": [{"charge": "+2", "unpaired_electrons": 0, "lowest_of_the_charges_tried_at_fermi_levels": "below 2.24 eV", "formation_energy_in_r2scan_ev": 1.62, "correction_included_in_hse06_ev": 0.22, "bonds_of_the_added_Re": "O at 1.68, O at 1.73, O at 1.74, O at 1.84, O at 2.10 Å", "unpaired_electrons_tried_in_either_method": [0], "starts": {"HSE06": 1, "r²SCAN": 7}, "largest_force_ev_per_angstrom": 0.035, "relaxed_positions_of_atoms_that_moved_over_0.15_angstrom": {"O3": [7.76, 10.26, 8.57], "O5": [6.28, 1.05, 4.11], "O6": [5.83, 6.91, 9.25], "O10": [6.06, 9.33, 10.56], "O13": [9.6, 10.32, 0.19], "O14": [7.21, 10.7, 1.42], "O18": [6.3, 3.97, 10.09], "O19": [5.96, 5.53, 0.79], "O26": [8.33, 2.89, 5.07], "O32": [7.9, 2.56, 8.16], "O48": [7.89, 1.98, 1.26], "O66": [8.15, 0.9, 10.13], "Ta84": [4.83, 9.87, 0.45], "Ta96": [8.2, 3.98, 9.39], "Ta104": [6.91, 1.8, 5.6], "Re105": [8.64, 0.52, 0.69]}}, {"charge": "+1", "unpaired_electrons": 1, "carriers": "on or beside the defect", "lowest_of_the_charges_tried_at_fermi_levels": "above 2.24 eV and below 3.10 eV", "formation_energy_in_r2scan_ev": 3.27, "correction_included_in_hse06_ev": 0.05, "bonds_of_the_added_Re": "O at 1.68, O at 1.82, O at 1.84, O at 1.88, O at 2.06 Å", "atoms_with_most_spin": [{"atom": "Re105", "spin": 0.69}, {"atom": "O48", "spin": 0.13, "from_the_added_atom_angstrom": 1.8, "bonds": "Re at 1.82, Ta at 2.00 Å"}], "unpaired_electrons_tried_in_either_method": [1], "starts": {"HSE06": 1, "r²SCAN": 8}, "largest_force_ev_per_angstrom": 0.024, "relaxed_positions_of_atoms_that_moved_over_0.15_angstrom": {"O10": [6.01, 9.25, 10.55], "O14": [7.08, 10.76, 1.22], "O48": [7.84, 2.04, 1.21], "Ta84": [4.87, 9.92, 0.48]}}, {"charge": "0", "unpaired_electrons": 0, "carriers": "on or beside the defect", "lowest_of_the_charges_tried_at_fermi_levels": "above 3.10 eV and below 3.78 eV", "formation_energy_in_r2scan_ev": 5.79, "bonds_of_the_added_Re": "O at 1.68, O at 1.91, O at 1.92, O at 1.93, O at 2.08 Å", "other_minima": [{"uncorrected_energy_over_this_in_hse06_ev": 0.04, "unpaired_electrons": 2}], "unpaired_electrons_tried_in_either_method": [0, 2], "starts": {"HSE06": 2, "r²SCAN": 11}, "largest_force_ev_per_angstrom": 0.033, "relaxed_positions_of_atoms_that_moved_over_0.15_angstrom": {"O10": [5.99, 9.22, 10.54], "O14": [7.01, 10.78, 1.17], "O48": [7.78, 2.1, 1.17]}}, {"charge": "−1", "unpaired_electrons": 3, "carriers": "on or beside the defect", "lowest_of_the_charges_tried_at_fermi_levels": "above 3.78 eV and below 3.83 eV", "formation_energy_in_r2scan_ev": 8.87, "correction_included_in_hse06_ev": 0.04, "bonds_of_the_added_Re": "O at 1.89, O at 1.91, O at 1.94, O at 1.97, O at 2.08 Å", "atoms_with_most_spin": [{"atom": "Re105", "spin": 2.11}, {"atom": "O14", "spin": 0.17, "from_the_added_atom_angstrom": 1.9, "bonds": "Ta at 1.87, Re at 1.89 Å"}, {"atom": "O48", "spin": 0.15, "from_the_added_atom_angstrom": 1.9, "bonds": "Ta at 1.88, Re at 1.91 Å"}, {"atom": "O66", "spin": 0.13, "from_the_added_atom_angstrom": 2.0, "bonds": "Re at 1.97, Ta at 1.98, Ta at 2.33 Å"}], "other_minima": [{"uncorrected_energy_over_this_in_hse06_ev": 0.05, "unpaired_electrons": 1}], "unpaired_electrons_tried_in_either_method": [1, 3], "starts": {"HSE06": 2, "r²SCAN": 15}, "largest_force_ev_per_angstrom": 0.038, "relaxed_positions_of_atoms_that_moved_over_0.15_angstrom": {"O14": [6.78, 10.9, 0.75], "Re105": [8.72, 0.59, 0.54]}}, {"charge": "−2", "unpaired_electrons": 4, "carriers": "on or beside the defect", "lowest_of_the_charges_tried_at_fermi_levels": "above 3.83 eV", "formation_energy_in_r2scan_ev": 12.05, "correction_included_in_hse06_ev": 0.18, "bonds_of_the_added_Re": "O at 1.89, O at 1.93, O at 2.01, O at 2.08, O at 2.52 Å", "atoms_with_most_spin": [{"atom": "Re105", "spin": 3.02}, {"atom": "O14", "spin": 0.17, "from_the_added_atom_angstrom": 1.9, "bonds": "Ta at 1.83, Re at 1.89 Å"}, {"atom": "O48", "spin": 0.15, "from_the_added_atom_angstrom": 1.9, "bonds": "Ta at 1.86, Re at 1.93 Å"}, {"atom": "O54", "spin": 0.13, "from_the_added_atom_angstrom": 2.0, "bonds": "Ta at 1.97, Re at 2.01, Ta at 2.04 Å"}], "other_minima": [{"uncorrected_energy_over_this_in_hse06_ev": 0.48, "unpaired_electrons": 2}, {"uncorrected_energy_over_this_in_hse06_ev": 0.62, "unpaired_electrons": 0}], "unpaired_electrons_tried_in_either_method": [0, 2, 4], "starts": {"HSE06": 3, "r²SCAN": 13}, "largest_force_ev_per_angstrom": 0.029, "relaxed_positions_of_atoms_that_moved_over_0.15_angstrom": {"O13": [9.57, 10.28, 0.23], "O14": [6.62, 10.85, 0.89], "O15": [0.73, 10.49, 2.21], "O32": [8.02, 2.7, 7.59], "O54": [10.53, 0.79, 1.53], "O66": [8.14, 1.67, 9.83], "Re105": [8.65, 0.39, 0.93]}}]}